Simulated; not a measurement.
{"material": "amorphous SiO₂/largely crystalline HfO₂ with an oxide layer of 75% Ho and 25% Ti", "family": "dipole layers between amorphous silica and largely crystalline hafnia", "design": {"dopant": "Ti", "codopant": "Ho", "share": 75}, "added_cations_1e14_per_cm2": {"Ho": 5.44, "Ti": 1.81}, "method": "Learned potentials made this structure. NEP89 quenched the two films, and PET-MAD relaxed them, and then, with every mass set to 25 u, melted the middle of the stack at 5000 K, held it at 3200 K for 4.5 ps, cooled it to 1400 K in 9 ps and then to 100 K, and relaxed it. r²SCAN in our DFT code at 500 eV (PAW, Γ point, dipole correction) then relaxed it for up to 12 steps, towards 0.12 eV/Å. Atoms tagged 0 stayed where the potentials put them, and those tagged 2 moved as one body. The undoped stacks' and crystalline oxides' values were calculated beforehand in our DFT code, with the same PAW files. A threshold shift is the vacuum step of a blank, which is the same stack with a layer of HfO₂, less this stack's. The learned potential is poor for open 4f shells, so it melted Y in place of Ho, and only the DFT relaxation tells the two apart. There Ho is trivalent, with its 4f electrons held in the core, so their levels are left out of the gap.", "check_against_measurements": "This method missed its check: for six elements, differences between mean shifts were 0.32 V off, where 0.25 was allowed and predicting no change gives 0.44. That supports a large change's direction, and not its size. The other quantities are unchecked. No measured shift was compared for Ho. Measured with Ti alone, in other stacks: about +0.25 V for 1 nm of its oxide (Maeng et al., Applied Physics Letters 96, 082905, 2010).", "limits": "There is no silicon channel, gate metal or fixed charge, and the layer was put at the interface by hand. The potentials have no explicit long-range electrostatics. PET-MAD's energies favour large dipoles more than r²SCAN's do, so it probably exaggerates differences between layers. The slab's free faces can set its gap. The melt's height is fixed by an assumed volume for each oxide, which the added thickness mostly repeats.", "note": "This is one small glass. Its step scatters from glass to glass by 0.6 to 1.2 V, depending on the layer, so only the mean of many is a prediction. A state's shares are as our DFT code divides it among the atoms, and another division would give other shares.", "caution": "Some of these results are doubtful; see the notes after them.", "zero_of_the_shifts": "The blank only adds HfO₂ to HfO₂, which should shift nothing, yet its vacuum step lies 0.26 ± 0.05 V from that of the stack with no layer, for an unknown cause. So the zero of these shifts is unsure by about that much, and those from the blank were mostly more negative than the measured ones. This layer's mean shift is negative from the blank and positive from the stack with no layer, so the calculation doesn't show which way it moves a threshold.", "threshold_shift_of_all_cells_V": {"mean": -0.199, "standard_error": 0.074, "cells": 127, "mean_from_the_stack_with_no_layer": 0.061}, "r2SCAN": {"vacuum_step_hafnia_less_silica_eV": -0.882, "slab_gap_eV": 2.911, "highest_filled_state_shares": {"O": 0.95, "Si": 0.0, "Hf": 0.04, "Ti": 0.0, "Ho": 0.01}, "lowest_empty_state_shares": {"O": 0.2, "Si": 0.01, "Hf": 0.03, "Ti": 0.75, "Ho": 0.01}, "threshold_shift_V": -0.209, "largest_force_left_eV_per_angstrom": 0.118, "dopants": {"Ho": {"effective_coordination_number": 4.8, "oxygen_bond_angstrom": 2.215, "share_of_its_oxygens_on_Si": 0.4, "share_of_its_oxygens_on_Hf": 0.64}, "Ti": {"effective_coordination_number": 4.65, "oxygen_bond_angstrom": 1.885, "share_of_its_oxygens_on_Si": 0.4, "share_of_its_oxygens_on_Hf": 0.5}}, "Si_O_Si_bridges": 42, "oxygens_on_one_Si": 13, "O_O_bonds": 0}, "structure_from_the_learned_potentials": {"cell_angstrom": [10.5, 10.5, 29.0], "elements": "O O O Si O O Si Si O O O O O O Si O O Si Si O O O Si O O Si Si Si Si O O O Si Si O O O O O O O O O Si O Si O O O O O O Si Si Si O Si O Si O Si O O Si O Si Si O O O O O O O Hf Hf O O O Hf O O O Hf O Hf Hf O O O O Hf O Hf O O Hf O Hf O Hf O O Hf O Hf O O O O O O Hf O O O O Hf Hf Hf O O O O O Hf O Hf O O O Hf Hf Hf O O Hf O Hf O O O O O O Ti Ho O Ho O Ho O Ti O O Ho O O Ho Ho O O O O O", "tags": "010101000100110001111001111100000010100001110011001100111000000011110011212111122111122221111111211112222122122221112211222111121211211221221121111111111111111111111", "positions_angstrom": [[1.491, 1.993, 8.893], [2.469, 4.856, 9.905], [9.067, 2.102, 5.387], [6.414, 9.026, 10.743], [9.126, 8.83, 7.544], [4.474, 5.676, 11.215], [10.117, 4.784, 8.268], [3.852, 3.66, 6.556], [1.049, 8.034, 7.611], [4.877, 8.931, 10.378], [8.272, 7.332, 5.544], [5.706, 0.946, 8.114], [7.507, 2.022, 9.99], [0.294, 10.138, 9.091], [5.2, 6.271, 7.17], [8.322, 10.027, 5.349], [3.523, 3.583, 8.116], [1.313, 0.644, 9.886], [3.585, 6.106, 9.915], [0.644, 5.016, 12.44], [5.547, 2.232, 15.131], [2.605, 4.09, 5.643], [10.39, 8.672, 8.547], [2.664, 10.24, 10.064], [8.865, 6.049, 11.684], [8.054, 2.211, 11.519], [8.056, 10.034, 12.974], [9.886, 4.795, 11.419], [1.323, 4.971, 6.018], [8.034, 4.657, 5.74], [4.728, 7.453, 6.164], [4.507, 6.543, 8.618], [7.152, 0.854, 8.865], [3.943, 8.838, 6.46], [2.755, 7.506, 10.147], [4.949, 4.838, 6.466], [10.217, 4.781, 9.85], [9.481, 3.463, 7.564], [6.614, 1.457, 5.668], [8.233, 0.871, 7.646], [0.058, 4.29, 5.278], [7.197, 9.98, 9.696], [2.498, 5.669, 14.588], [3.441, 8.914, 9.637], [1.112, 4.947, 7.646], [1.286, 8.006, 5.999], [0.837, 1.081, 11.337], [3.271, 2.637, 10.73], [4.82, 10.1, 6.034], [6.773, 6.34, 7.431], [9.299, 3.302, 11.688], [9.857, 7.778, 9.838], [9.26, 3.594, 5.947], [5.319, 1.043, 6.523], [2.631, 3.169, 9.375], [8.245, 7.292, 15.228], [2.301, 10.396, 16.024], [9.29, 6.03, 7.629], [9.034, 8.709, 5.92], [0.013, 8.662, 5.27], [8.076, 6.075, 6.548], [2.578, 8.879, 5.61], [1.52, 6.485, 5.521], [8.101, 0.973, 6.023], [6.574, 9.57, 12.274], [9.466, 8.32, 15.218], [8.777, 7.602, 11.046], [8.925, 8.752, 12.151], [3.565, 8.89, 8.039], [4.25, 2.17, 6.127], [9.262, 2.952, 18.884], [7.132, 0.531, 14.095], [6.775, 5.338, 23.023], [1.612, 3.458, 19.526], [4.063, 5.576, 23.123], [6.014, 8.691, 18.29], [4.119, 8.957, 18.529], [0.276, 2.036, 16.996], [9.117, 0.438, 18.243], [4.179, 1.673, 23.162], [8.087, 0.224, 23.165], [4.531, 4.122, 13.536], [7.01, 4.104, 19.772], [8.974, 5.907, 19.291], [5.653, 2.527, 18.272], [6.844, 7.266, 22.337], [1.28, 3.532, 21.554], [5.141, 7.288, 23.556], [10.36, 3.456, 23.142], [6.852, 10.293, 19.382], [7.73, 7.578, 18.835], [9.5, 3.715, 16.9], [7.381, 4.39, 14.589], [9.531, 0.614, 16.129], [8.073, 1.427, 20.807], [2.59, 3.859, 16.888], [9.437, 9.046, 22.958], [2.111, 6.711, 19.986], [2.034, 5.287, 18.407], [2.295, 0.983, 19.579], [0.366, 1.481, 18.998], [7.903, 8.024, 23.73], [8.19, 6.148, 21.192], [9.053, 5.075, 22.717], [5.57, 1.922, 21.73], [5.715, 4.629, 18.188], [2.593, 2.082, 22.081], [4.773, 5.363, 21.308], [5.657, 6.813, 17.31], [2.208, 4.988, 22.56], [2.857, 10.465, 23.322], [8.362, 8.979, 21.248], [6.265, 3.844, 21.575], [7.874, 5.05, 17.449], [2.998, 9.278, 20.981], [0.989, 0.287, 15.095], [10.136, 6.735, 23.203], [4.052, 8.902, 22.792], [6.875, 5.999, 15.74], [9.061, 9.113, 19.314], [4.51, 3.623, 23.637], [5.371, 10.483, 23.283], [7.898, 3.263, 22.621], [9.245, 2.065, 14.608], [0.385, 10.0, 19.794], [7.546, 1.814, 18.805], [2.421, 7.033, 17.474], [9.264, 1.767, 22.5], [5.124, 4.623, 16.256], [0.085, 0.318, 23.11], [10.176, 7.469, 19.449], [3.712, 3.333, 15.242], [6.707, 0.083, 21.657], [2.288, 8.659, 19.045], [0.255, 7.517, 14.617], [2.756, 7.316, 23.018], [1.566, 0.186, 21.589], [9.611, 9.069, 16.649], [1.172, 6.793, 21.811], [5.677, 8.737, 21.389], [0.175, 1.817, 21.039], [10.385, 5.094, 21.057], [0.714, 8.762, 21.926], [1.723, 9.911, 17.445], [2.242, 2.826, 13.873], [7.28, 2.472, 14.486], [5.253, 0.074, 15.164], [10.487, 5.138, 18.057], [6.078, 5.22, 12.726], [3.336, 9.283, 15.335], [0.52, 1.621, 13.326], [6.958, 2.856, 12.532], [0.741, 5.773, 14.289], [3.946, 4.584, 18.934], [3.349, 1.222, 16.197], [3.789, 7.062, 15.792], [6.327, 9.635, 16.655], [5.598, 6.668, 14.352], [3.429, 2.357, 18.405], [2.889, 4.157, 12.183], [9.102, 9.71, 14.335], [7.184, 7.582, 10.619], [10.327, 4.7, 15.319], [7.998, 2.139, 16.686], [8.68, 0.827, 12.112]]}, "structure_after_r2SCAN": {"cell_angstrom": [10.5, 10.5, 29.0], "elements": "O O O Si O O Si Si O O O O O O Si O O Si Si O O O Si O O Si Si Si Si O O O Si Si O O O O O O O O O Si O Si O O O O O O Si Si Si O Si O Si O Si O O Si O Si Si O O O O O O O Hf Hf O O O Hf O O O Hf O Hf Hf O O O O Hf O Hf O O Hf O Hf O Hf O O Hf O Hf O O O O O O Hf O O O O Hf Hf Hf O O O O O Hf O Hf O O O Hf Hf Hf O O Hf O Hf O O O O O O Ti Ho O Ho O Ho O Ti O O Ho O O Ho Ho O O O O O", "tags": "010101000100110001111001111100000010100001110011001100111000000011110011212111122111122221111111211112222122122221112211222111121211211221221121111111111111111111111", "positions_angstrom": [[1.491, 1.993, 8.893], [2.432, 4.87, 9.862], [9.067, 2.102, 5.387], [6.383, 8.996, 10.704], [9.126, 8.83, 7.544], [4.44, 5.679, 11.176], [10.117, 4.784, 8.268], [3.852, 3.66, 6.556], [1.049, 8.034, 7.611], [4.843, 8.933, 10.367], [8.272, 7.332, 5.544], [5.706, 0.946, 8.114], [7.515, 2.045, 9.94], [0.282, 10.138, 9.07], [5.2, 6.271, 7.17], [8.322, 10.027, 5.349], [3.523, 3.583, 8.116], [1.288, 0.65, 9.868], [3.552, 6.112, 9.887], [0.601, 5.045, 12.339], [5.404, 2.049, 14.942], [2.605, 4.09, 5.643], [10.39, 8.672, 8.547], [2.637, 10.244, 10.056], [8.778, 6.012, 11.607], [8.018, 2.186, 11.487], [8.017, 9.972, 12.898], [9.821, 4.774, 11.389], [1.323, 4.971, 6.018], [8.034, 4.657, 5.74], [4.728, 7.453, 6.164], [4.507, 6.543, 8.618], [7.152, 0.854, 8.865], [3.943, 8.838, 6.46], [2.723, 7.51, 10.127], [4.949, 4.838, 6.466], [10.19, 4.73, 9.838], [9.481, 3.463, 7.564], [6.614, 1.457, 5.668], [8.233, 0.871, 7.646], [0.058, 4.29, 5.278], [7.174, 9.992, 9.707], [2.481, 5.694, 14.328], [3.41, 8.916, 9.631], [1.112, 4.947, 7.646], [1.286, 8.006, 5.999], [0.761, 1.092, 11.285], [3.247, 2.668, 10.732], [4.82, 10.1, 6.034], [6.773, 6.34, 7.431], [9.265, 3.276, 11.694], [9.862, 7.741, 9.806], [9.26, 3.594, 5.947], [5.319, 1.043, 6.523], [2.618, 3.175, 9.371], [8.164, 7.138, 15.052], [2.157, 10.282, 15.731], [9.29, 6.03, 7.629], [9.034, 8.709, 5.92], [0.013, 8.662, 5.27], [8.076, 6.075, 6.548], [2.578, 8.879, 5.61], [1.52, 6.485, 5.521], [8.101, 0.973, 6.023], [6.52, 9.489, 12.256], [9.344, 8.197, 15.139], [8.732, 7.566, 10.967], [8.88, 8.721, 12.058], [3.565, 8.89, 8.039], [4.25, 2.17, 6.127], [9.082, 2.884, 18.583], [7.119, 0.468, 14.029], [6.591, 5.199, 22.704], [1.405, 3.282, 19.205], [3.879, 5.436, 22.804], [5.818, 8.565, 18.07], [3.9, 8.703, 18.19], [0.123, 1.942, 16.735], [8.923, 0.385, 17.99], [3.996, 1.534, 22.844], [7.903, 0.085, 22.846], [4.482, 4.016, 13.395], [6.844, 3.9, 19.47], [8.826, 5.767, 18.998], [5.443, 2.399, 18.019], [6.661, 7.127, 22.018], [1.097, 3.392, 21.235], [4.958, 7.149, 23.237], [10.177, 3.317, 22.823], [6.617, 10.213, 19.049], [7.549, 7.453, 18.551], [9.333, 3.626, 16.588], [7.303, 4.303, 14.505], [9.361, 0.528, 15.923], [7.888, 1.296, 20.507], [2.448, 3.726, 16.625], [9.254, 8.907, 22.639], [1.941, 6.559, 19.675], [1.856, 5.144, 18.096], [2.116, 0.838, 19.275], [0.19, 1.401, 18.718], [7.72, 7.885, 23.411], [8.006, 6.01, 20.873], [8.869, 4.936, 22.398], [5.386, 1.783, 21.411], [5.487, 4.541, 17.986], [2.41, 1.943, 21.762], [4.589, 5.224, 20.989], [5.454, 6.623, 17.153], [2.025, 4.849, 22.241], [2.674, 10.326, 23.003], [8.178, 8.84, 20.929], [6.081, 3.705, 21.256], [7.742, 4.944, 17.236], [2.81, 9.135, 20.653], [0.84, 0.217, 14.839], [9.952, 6.596, 22.884], [3.869, 8.763, 22.473], [6.737, 5.915, 15.603], [8.916, 8.98, 18.941], [4.326, 3.484, 23.318], [5.187, 10.344, 22.964], [7.714, 3.124, 22.302], [9.157, 2.083, 14.492], [0.213, 9.868, 19.467], [7.343, 1.763, 18.558], [2.198, 6.863, 17.128], [9.08, 1.628, 22.181], [5.023, 4.455, 16.062], [-0.099, 0.179, 22.791], [10.03, 7.34, 19.119], [3.64, 3.194, 15.06], [6.523, -0.056, 21.338], [2.061, 8.505, 18.744], [0.19, 7.502, 14.563], [2.572, 7.177, 22.699], [1.383, 0.047, 21.27], [9.408, 8.942, 16.582], [0.989, 6.654, 21.492], [5.494, 8.598, 21.07], [-0.014, 1.684, 20.737], [10.206, 4.958, 20.735], [0.531, 8.623, 21.607], [1.567, 9.741, 17.119], [2.156, 2.826, 13.698], [7.152, 2.388, 14.44], [5.114, -0.081, 14.827], [10.335, 5.008, 17.752], [6.024, 5.093, 12.62], [3.187, 9.198, 14.996], [0.427, 1.694, 13.238], [6.881, 2.808, 12.444], [0.709, 5.787, 14.168], [3.724, 4.393, 18.703], [3.214, 1.082, 15.944], [3.684, 7.082, 15.592], [6.032, 9.314, 16.309], [5.492, 6.554, 14.192], [3.248, 2.216, 18.129], [2.818, 4.235, 12.134], [8.993, 9.586, 14.264], [7.155, 7.571, 10.505], [10.32, 4.618, 15.098], [7.785, 2.035, 16.43], [8.622, 0.783, 12.044]]}, "notes_on_the_results": {"known_limit": "Where our DFT code holds a lanthanide's 4f shell in the core, it uses pslibrary's PAW files with an added f projector. That projector was set by agreement with VASP, so a repeat in VASP isn't wholly independent. "}, "run_times": ["melt and quench of 2 cells with the learned potential PET-MAD, 64 runs (165 atoms): 2,099 to 6,058 s each on 4 vCPUs (AMD EPYC, Intel Xeon).", "r²SCAN relaxation in our DFT code, 128 runs (165 atoms): 140 to 911 s each on 16 vCPUs (AMD EPYC, Intel Xeon).", "HSE06 single point in our DFT code, 4 runs (165 atoms): 481 to 736 s each on 16 vCPUs (AMD EPYC)."]}